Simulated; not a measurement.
{"formula": "CaNbF6", "space_group": "C2/m", "property": "relaxed structure and formation energy", "method": {"name": "r²SCAN", "program": "dft", "known_error": "On oxides and halides in our tests, it missed measured formation enthalpies by 0.07 eV per atom and volumes by 1% on average. Its competing phases and elements may have used any of our builds. Put on one zero, their energies agreed within 0.13 meV per atom in nine of ten, but about one magnetic run in fifty ended in another state."}, "notes": ["A learned potential took the relaxation's first steps, and DFT finished it. No distortion of lower symmetry was looked for, except any that an order of spins or orbitals brings, so the crystal may be unstable against one.", "The hull is built from a list of measured and predicted phases of these elements, in the same method. Most of those were relaxed by a learned potential and then loosely by DFT, which in a few left the potential's cell as it was.", "In our tests the cohesive energies of 22 transition metals missed by 0.4 eV per atom on average, and a compound carries its elements' errors in proportion.", "A label such as F1 counts that element's sites, in the structure's order.", "The formation energy is relative to fcc Ca, bcc Nb and F₂ molecules.", "r²SCAN can choose the wrong magnetic order, or give one to a crystal that really has none."], "caution": "Some of these results are doubtful; see the notes after them.", "values": {"formation_energy_eV_per_atom": -3.623, "energy_above_hull_meV_per_atom": 28, "cohesive_energy_eV_per_atom": 5.35, "band_gap_eV": 0.69, "gap_is_direct": false, "least_direct_gap_eV": 0.82, "density_g_per_cm3": 2.72, "volume_Å3_per_atom": 18.88, "magnetic_order": "ferromagnetic", "kind_of_order_is_decided_in_this_method": false, "net_moment_μB_per_formula_unit": 1.0, "dimensions_of_bonding": 3, "is_polar": false, "nearest_neighbours_Å": {"Nb–F": 1.98, "Ca–F": 2.25}, "neighbours": {"Ca": "6 F at 2.25 Å [CaF₆ octahedron]", "Nb": "6 F at 1.98 Å [NbF₆ octahedron, angles 86 to 94°]", "F1": "1 Nb at 1.98 Å and 1 Ca at 2.25 Å", "F2": "1 Nb at 1.98 Å and 1 Ca at 2.25 Å"}, "lowest_mixture_of_other_formulas": [{"formula": "CaNbF7", "space_group": "Pmmn", "share_of_atoms": 0.675, "formation_energy_eV_per_atom": -3.682, "structure_is_from": "our own calculations"}, {"formula": "Nb2F5", "space_group": "Im-3m", "share_of_atoms": 0.175, "formation_energy_eV_per_atom": -3.022, "structure_is_from": "the Materials Project"}, {"formula": "CaF2", "space_group": "Fm-3m", "share_of_atoms": 0.15, "formation_energy_eV_per_atom": -4.245, "structure_is_from": "the Materials Project"}], "energy_above_that_mixture_meV_per_atom": 28}, "structure": {"cell": {"a": 10.017, "b": 6.092, "c": 5.872, "beta": 122.55}, "sites": [["Ca", "2a", 0, 0, 0], ["Nb", "2d", 0, 0.5, 0.5], ["F", "4i", 0.2665, 0, 0.2531], ["F", "8j", 0.0006, 0.2624, 0.7312]], "relaxed_in": "r²SCAN", "before_relaxation": {"source": "a calculated one, made by putting other elements into a structure from the Materials Project or the Crystallography Open Database and relaxing it with the learned potential PET-OMat", "space_group": "Fm-3m", "cell": {"a": 8.564}, "sites": [["Ca", "4a", 0, 0, 0], ["Nb", "4b", 0.5, 0.5, 0.5], ["F", "24e", 0.2652, 0, 0]]}}, "notes_on_the_results": {"notes": ["The crystal's structure is within 0.1 Å of space group R-3m.", "The crystal's relaxation began in space group Fm-3m with 8 atoms in the primitive cell, and didn't keep that symmetry.", "Through its 6 F, Ca shares corners with 6 Nb. Through its 6 F, Nb shares corners with 6 Ca.", "Another structure of this formula, one built by analogy with a form of CaVF₆, in space group R-3, lies 1 meV per atom above the crystal, which counts as a tie, and has nearly the same volume.", "The magnetic order is undecided, since the lowest states are too close to rank with confidence.", "The gap depends on the order: in r²SCAN and on the same k-points, another state, with opposed spins and no net moment, has a gap that is 0.07 eV wider.", "The band gap is indirect, from a point near k = (0, 0.66, 0) to Γ. Both edges of the gap belong to the majority spin. The least direct gap within one spin lies at the zone-boundary point k = (1, 0, 0). Here k is in the reciprocal axes of the conventional cell.", "Without a U, the gap in r²SCAN of a compound with moments on an open d shell can be several times too narrow."]}, "run_times": {"relaxation_and_ground_state": ["The learned potential PET-MAD, first guess at the structure, which DFT may not use (8 atoms): 11 s on 4 vCPUs (AMD EPYC).", "r²SCAN single point, 8 runs (spin-polarised): from 8 s (8 atoms, 4×4×4 k-mesh) to 23 s (8 atoms, 9×9×9 k-mesh) on 4 vCPUs (AMD EPYC), summing to 92 s.", "r²SCAN relaxation (8 atoms, 7×7×7 k-mesh, spin-polarised, 4 steps): 12 s on 16 vCPUs (AMD EPYC).", "r²SCAN single point, 6 runs: from 6 s (8 atoms, 6×6×6 k-mesh, light settings) to 22 s (16 atoms, 150 k-points, spin-polarised) on 4 vCPUs (AMD EPYC), summing to 77 s.", "r²SCAN single point, 5 runs (spin-polarised): from 13 s (8 atoms, 252 k-points) to 25 s (32 atoms, 64 k-points, light settings) on 16 vCPUs (AMD EPYC), summing to 96 s.", "r²SCAN relaxation, 2 runs (spin-polarised): 7 s (16 atoms, 64 k-points, 5 steps) and 42 s (32 atoms, 36 k-points, 10 steps) on 16 vCPUs (AMD EPYC).", "r²SCAN relaxation (8 atoms, 5×5×5 k-mesh, spin-polarised, 7 steps): 22 s on 4 vCPUs (AMD EPYC).", "r²SCAN single point with band energies, 2 runs (8 atoms, 252 k-points, spin-polarised): 12 s (bands at 67 k-points) and 18 s (bands at 240 k-points) on 16 vCPUs (AMD EPYC).", "Together these used 63 vCPU-minutes."]}}